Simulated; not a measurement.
{"formula": "CsNaSiF6", "space_group": "P312", "property": "effective masses", "method": {"name": "r²SCAN without spin–orbit coupling or phonons, as the bare bands' conductivity masses, averaged over each edge's carriers at 300 K", "program": "The DFT code and BoltzTraP2 26.3.1", "known_error": "We have no test on bands as narrow as its holes', whose masses depend strongly on the functional, and whose real carriers often hop as small polarons, while in our tests the electrons' masses of 12 semiconductors were 8% off HSE06's."}, "notes": ["A carrier's mass is the harmonic mean over directions.", "The distance to the next band is the least at one k-point, among the states within 0.1 eV of the edge.", "A density-of-states mass gives the effective density of states at 300 K, and can lie under the conductivity mass where a band isn't parabolic.", "Values are capped at 50 mₑ. A heavier mass is only rough, and the interpolation's noise can make it far too light.", "The remaining notes are on the crystal's structure and ground state.", "The gap of a halide in r²SCAN is typically 25 to 35% too narrow, by our tests."], "values": {"electron_mass_mₑ": 0.62, "electron_masses_by_direction_mₑ": {"in the ab plane": 0.59, "along c": 0.71}, "electron_density_of_states_mass_mₑ": 0.62, "effective_density_of_conduction_states_at_300_K_per_cm3": 1.2e+19, "conduction_bottom_at": "Γ", "distance_to_the_next_conduction_band_eV": 2.32, "hole_mass_mₑ": 47, "hole_masses_by_direction_mₑ": {"in the ab plane": "over 50", "along c": 27}, "hole_density_of_states_mass_mₑ": 31, "effective_density_of_valence_states_at_300_K_per_cm3": 4.4e+21, "valence_top_at": "Γ", "distance_to_the_next_valence_band_eV": 0.0}, "structure": {"cell": {"a": 5.515, "c": 6.138}, "sites": [["Cs", "1a", 0, 0, 0], ["Na", "1d", "1/3", "2/3", 0.5], ["Si", "1f", "2/3", "1/3", 0.5], ["F", "6l", 0.4194, 0.0772, 0.6595]], "relaxed_in": "r²SCAN", "starting_structure": "a calculated one from the Alexandria database"}, "ground_state": {"method": "r²SCAN", "program": "dft", "energy_above_hull_meV_per_atom": 29, "magnetic_order": "none"}, "notes_on_the_results": {"notes": ["Holes, whose edge lies at Γ: 74 mₑ in the ab plane and 27.0 along c, with a harmonic mean of 46.7. Their density-of-states mass, with all bands and valleys, is 31.1 mₑ. At the edge's own wavevector, the next band lies 0.05 eV lower. Among the states within 0.1 eV of the edge, that vertical distance falls to zero."]}, "run_times": {"this_property": ["r²SCAN single point with band energies, 3 runs (9 atoms, 4×4×4 k-mesh): from 10 s (bands at 37 k-points) to 14 s (bands at 57 k-points) on 4 vCPUs (Intel Xeon), summing to 36 s.", "r²SCAN single point with band energies, 2 runs (9 atoms, 4×4×4 k-mesh, bands at 320 k-points): 10 to 17 s each on 16 vCPUs (Intel Xeon).", "BoltzTraP2, band interpolation and Boltzmann transport (9 atoms, 4 bands, 121 irreducible k-points): 6 s on 4 vCPUs (Intel Xeon).", "Together these used 10 vCPU-minutes."]}}